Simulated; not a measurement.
{"formula": "CoPtBe2", "space_group": "Fm-3m", "property": "Bader charges", "method": {"name": "r²SCAN, with Bader's analysis of the density", "program": "our DFT code", "known_error": "In our tests on over 100 crystals, our DFT code's and VASP's mean charges of an element differed by 0.01 e in the median, and by about 0.3 e at most, in perchlorates, where our DFT code's match a calculation with all the electrons."}, "notes": ["A Bader charge is not an oxidation state: in a salt it's usually smaller, and in an alloy it also counts how the atoms share the space.", "Our own script averages the atoms' charges, and gives any maximum of the density on a bond between two like atoms of a non-metal or metalloid to those atoms.", "Electrons between the atoms, as in an electride, count as an atom's unless the density has a maximum there.", "The values leave out spin–orbit coupling."], "caution": "The crystal's structure or ground state is in some doubt; see the notes after the results.", "structure": {"cell": {"a": 5.438}, "sites": [["Co", "4a", 0, 0, 0], ["Pt", "4b", 0.5, 0.5, 0.5], ["Be", "8c", 0.25, 0.25, 0.25]], "relaxed_in": "r²SCAN", "starting_structure": "a calculated one from the Materials Project"}, "values": {"mean_charges_e": {"Co": -0.42, "Pt": -2.78, "Be": 1.6}, "mean_basin_volumes_Å3": {"Co": 12.5, "Pt": 23.8, "Be": 1.9}}, "ground_state": {"method": "r²SCAN", "program": "our DFT code", "energy_above_hull_meV_per_atom": 0, "magnetic_order": "antiferromagnetic"}, "notes_on_the_results": {"notes": ["The remaining notes are on the crystal's structure and ground state.", "Only some starts reach its moments, and DFT often gives such a metal moments that the real one lacks, so this one's may not be real."]}, "run_times": {"this_property": ["Our DFT code, r²SCAN single point with Bader charges, 2 runs (8 atoms, 1,323 k-points, spin-polarised): 6 to 12 s each on 16 vCPUs."]}}